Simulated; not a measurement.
{"formula": "Au2InAsSe4", "space_group": "P1", "property": "relaxed structure and formation energy", "method": {"name": "r²SCAN+rVV10", "program": "dft"}, "notes": ["A learned potential took the relaxation's first steps, and DFT finished it. No distortion of lower symmetry was looked for, except any that an order of spins or orbitals brings, so the crystal may be unstable against one.", "The values with spin–orbit coupling rest on a further run, with no atom moved. All the others leave it out.", "The hull is built from a list of measured and predicted phases of these elements, in the same method. Most of those were relaxed by a learned potential and then loosely by DFT, which in a few left the potential's cell as it was.", "In our tests the cohesive energies of 22 transition metals missed by 0.4 eV per atom on average, and a compound carries its elements' errors in proportion.", "A label such as Au1 counts that element's sites, in the structure's order.", "The formation energy is relative to fcc Au, fcc In, grey As and trigonal Se.", "Our list of phases has no other structure of this formula, so none was compared."], "caution": "Some of these results are doubtful; see the notes after them.", "structure": {"cell": {"a": 6.412, "b": 6.325, "c": 6.739, "alpha": 61.45, "beta": 85.86, "gamma": 59.9}, "sites": [["Au", "1a", 0, 0, 0], ["Au", "1a", 0.079, 0.4827, 0.5788], ["In", "1a", 0.2827, 1.007, 0.5281], ["As", "1a", 0.5352, 0.4963, 0.2835], ["Se", "1a", 0.1782, 0.6728, 0.8487], ["Se", "1a", 0.5399, 0.1632, 0.6807], ["Se", "1a", 0.6528, 0.7783, 0.3449], ["Se", "1a", 0.9199, 0.3078, 0.1521]], "relaxed_in": "r²SCAN+rVV10", "before_relaxation": {"source": "a calculated one from the Alexandria database", "space_group": "P1", "cell": {"a": 5.776, "b": 6.711, "c": 7.029, "alpha": 70.71, "beta": 87.81, "gamma": 66.89}, "sites": [["Au", "1a", 0, 0, 0], ["Au", "1a", 0.0384, 0.5211, 0.5302], ["In", "1a", 0.2719, 0.9773, 0.5224], ["As", "1a", 0.518, 0.4547, 0.2628], ["Se", "1a", 0.1446, 0.7192, 0.8242], ["Se", "1a", 0.4862, 0.2303, 0.62], ["Se", "1a", 0.6311, 0.7557, 0.3151], ["Se", "1a", 0.9599, 0.2672, 0.1788]]}}, "values": {"formation_energy_eV_per_atom": -0.158, "energy_above_hull_meV_per_atom": 122, "cohesive_energy_eV_per_atom": 3.18, "band_gap_eV": 0.96, "gap_is_direct": false, "least_direct_gap_eV": 1.18, "density_g_per_cm3": 7.37, "volume_Å3_per_atom": 25.32, "magnetic_order": "none", "formation_energy_with_spin_orbit_eV_per_atom": -0.148, "band_gap_with_spin_orbit_eV": 0.87, "least_direct_gap_with_spin_orbit_eV": 1.15, "dimensions_of_bonding": 3, "is_polar": true, "nearest_neighbours_Å": {"Au–Se": 2.44, "As–Se": 2.45, "In–Se": 2.54}, "neighbours": {"Au1": "4 Se (2 at 2.44 to 2.47 and 2 at 3.18 to 3.41 Å, the nearest two 167° apart), 1 As at 3.12 Å and 1 Au at 3.27 Å", "Au2": "3 Se (1 at 2.48, 1 at 2.50 and 1 at 2.86 Å) and 1 In at 2.80 Å [AuSe₃, with angles of 83, 116 and 158°]", "In": "4 Se at 2.54 to 2.76 Å and 1 Au at 2.80 Å [InSe₄, with angles of 91 to 131°]", "As": "3 Se (1 at 2.45, 1 at 2.46 and 1 at 2.48 Å) and 1 Au at 3.12 Å", "Se1": "2 Au at 2.47 and 2.86 Å and 1 In at 2.54 Å", "Se2 and Se3": "1 As at 2.45 to 2.48 Å, 2 Au (1 at 2.48 to 2.50 and 1 at 3.18 to 3.41 Å) and 1 In at 2.66 to 2.76 Å", "Se4": "1 Au at 2.44 Å, 1 As at 2.46 Å and 1 In at 2.69 Å"}, "lowest_mixture_of_other_formulas": [{"formula": "AuSe", "space_group": "C2/m", "share_of_atoms": 0.333, "formation_energy_eV_per_atom": -0.088, "structure_is_from": "the Materials Project"}, {"formula": "In2Se3", "space_group": "I4_1/amd", "share_of_atoms": 0.312, "formation_energy_eV_per_atom": -0.674, "structure_is_by_analogy": true}, {"formula": "AuAsSe", "space_group": "Pbca", "share_of_atoms": 0.25, "formation_energy_eV_per_atom": -0.104, "structure_is_from": "our own calculations"}, {"formula": "As2Se3", "space_group": "P2_1/c", "share_of_atoms": 0.104, "formation_energy_eV_per_atom": -0.137, "structure_is_from": "the Materials Project"}], "energy_above_that_mixture_meV_per_atom": 122}, "notes_on_the_results": {"notes": ["The crystal's relaxation moved far from the starting structure.", "Through its 4 Se, Au1 shares corners with 3 Au (Au–Se–Au 72 to 146°), 4 In and 3 As. Through its 3 Se, Au2 shares corners with 3 Au (Au–Se–Au 72 to 146°), 3 In and 2 As. Through its 4 Se, In shares corners with 7 Au and 3 As. Through its 3 Se, As shares corners with 5 Au and 3 In.", "No moments survive from a start with parallel spins.", "The band gap is indirect, from a point near k = (0.07, 0.4, 0.44) to a point near k = (−0.48, 0.11, 0.49). The least direct gap lies at Γ. Here k is in the reciprocal axes of the conventional cell.", "At its size, the gap in r²SCAN+rVV10 is typically 20 to 40% too narrow, by our tests, and can be under half the real one."], "on_the_method": {"known_error": "On compounds with a large volume per atom in our tests, it missed measured formation enthalpies by 0.06 eV per atom and volumes by 1.7% on average. Its competing phases and elements may have used any of our builds. Put on one zero, their energies agreed within 0.13 meV per atom in nine of ten, but about one magnetic run in fifty ended in another state."}}, "run_times": {"relaxation_and_ground_state": ["The learned potential PET-MAD, first guess at the structure, which DFT may not use (8 atoms): 20 s on 4 vCPUs (AMD EPYC).", "r²SCAN+rVV10 single point, 2 runs (8 atoms): 9 s (4×4×4 k-mesh) and 21 s (48 k-points, spin-polarised) on 4 vCPUs (AMD EPYC).", "r²SCAN+rVV10 single point (8 atoms, 210 k-points): 15 s on 16 vCPUs (AMD EPYC).", "r²SCAN+rVV10 relaxation, 2 runs (8 atoms, 48 k-points): 6 s (2 steps) and 42 s (19 steps) on 16 vCPUs (AMD EPYC).", "r²SCAN+rVV10 single point with band energies, 3 runs (8 atoms, 5×5×5 k-mesh): from 10 s (bands at 15 k-points) to 19 s (bands at 374 k-points) on 16 vCPUs (AMD EPYC), summing to 42 s.", "r²SCAN+rVV10+SOC single point with band energies (8 atoms, 4×4×4 k-mesh, bands at 15 k-points): 21 s on 16 vCPUs (AMD EPYC).", "Together these used 37 vCPU-minutes."]}}